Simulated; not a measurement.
{"formula": "NpIBr3", "space_group": "Pmma", "property": "Bader charges", "method": {"name": "r²SCAN+rVV10, with Bader's analysis of the density", "program": "our DFT code", "known_error": "In our tests on over 100 crystals, our DFT code's and VASP's mean charges of an element differed by 0.01 e in the median, and by about 0.3 e at most, in perchlorates, where our DFT code's match a calculation with all the electrons."}, "notes": ["Sites are numbered by element in the order of the structure's list, and are given only where an element's atoms differ by 0.05 e or more.", "A Bader charge is not an oxidation state: in a salt it's usually smaller, and in an alloy it also counts how the atoms share the space.", "Our own script averages the atoms' charges, and gives any maximum of the density on a bond between two like atoms of a non-metal or metalloid to those atoms.", "The values leave out spin–orbit coupling.", "The remaining notes are on the crystal's structure and ground state.", "A partly filled 5f shell has several states in r²SCAN, and a calculation can end in one that is up to 0.1 eV per atom above the lowest, with another gap and another ranking of the magnetic orders.", "The ground state's moments on neptunium are the spins alone, without the orbital moments that spin–orbit coupling brings. The real moments on neptunium, and their order, may be quite different, or they may vanish.", "r²SCAN puts the filled 5f levels of neptunium too high and the empty ones too low, so the real gap may be much wider than r²SCAN's, as it was by 1.5 to 2 eV in our tests of three dioxides.", "The ground state leaves out spin–orbit coupling, which may narrow its gap.", "r²SCAN+rVV10 can choose the wrong magnetic order, or give one to a crystal that really has none."], "caution": "The crystal's structure or ground state is in some doubt; see the notes after the results.", "values": {"mean_charges_e": {"Np": 2.06, "I": -0.41, "Br": -0.55}, "charges_of_unlike_sites_e": {"Br1": -0.51, "Br2": -0.57}, "mean_basin_volumes_Å3": {"Np": 20.2, "I": 50.2, "Br": 37.8}}, "structure": {"cell": {"a": 9.138, "b": 4.273, "c": 9.435}, "sites": [["Np", "2e", 0.25, 0, 0.2315], ["I", "2e", 0.25, 0, 0.538], ["Br", "2e", 0.25, 0, 0.9501], ["Br", "4j", 0.0438, 0.5, 0.2315]], "relaxed_in": "r²SCAN+rVV10", "starting_structure": "a calculated one from the Alexandria database"}, "ground_state": {"method": "r²SCAN+rVV10", "program": "our DFT code", "energy_above_hull_meV_per_atom": 100, "magnetic_order": "antiferromagnetic", "kind_of_order_is_decided_in_this_method": false}, "notes_on_the_results": {"notes": ["The remaining notes are on the crystal's structure and ground state.", "Its orders lie further apart than couplings of spins could put them, mostly by their fillings of the 5f orbitals, so the order is in doubt."]}, "run_times": {"this_property": ["Our DFT code, r²SCAN+rVV10 single point with Bader charges (20 atoms, 60 k-points, spin-polarised): 11 min on 16 vCPUs (Intel Xeon)."]}}